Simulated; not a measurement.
{"formula": "BaSrFe4O8", "space_group": "P-31m", "property": "magnetocrystalline anisotropy and orbital moments", "method": {"name": "r²SCAN with spin–orbit coupling, in the projected form, by second variation, without the spins' canting", "program": "dft", "known_error": "On insulators with first-row d³ or high-spin d⁵ ions in our tests, it missed the measured anisotropy by up to 0.35 meV per magnetic atom. On eight of those in the DFT code, second variation missed by up to 0.13 meV, which was half of that crystal's measured value, and gave the wrong sign for one with a tiny anisotropy. r²SCAN has no unique form for spins that can tilt. On 60 random magnets with small cells, in the DFT code but with older PAW data and coarser k-meshes, the spin–orbit part in its multicollinear form, which we trust less, differed from the projected form's by a median of 21%, and had the other sign for 6."}, "notes": ["Spin–orbit coupling is added to the collinear state by second variation. In r²SCAN the spin moments within atomic spheres are Fe ±3.49 μB. This calculation leaves out the U, so its moments and gap differ from the ground state's. Without spin–orbit coupling, and on a rough k-mesh, the gap is about 2.8 eV.", "The anisotropy is for 0 K, and includes the dipolar energy. We haven't tested the orbital moments against measurements.", "The remaining notes are on the crystal's structure and ground state.", "In our tests on oxides, the gap in r²SCAN with a U missed measured ones by 0.5 eV on average, and was about as often too wide as too narrow.", "r²SCAN+U can choose the wrong magnetic order, or give one to a crystal that really has none."], "caution": "Some of these results are doubtful; see the notes after them.", "structure": {"cell": {"a": 5.457, "c": 8.085}, "sites": [["Ba", "1a", 0, 0, 0], ["Sr", "1b", 0, 0, 0.5], ["Fe", "4h", "1/3", "2/3", 0.2283], ["O", "2c", "1/3", "2/3", 0], ["O", "6k", 0.3389, 0, 0.2901]], "relaxed_in": "r²SCAN+U (U = 2.5 eV on Fe)", "starting_structure": "a measured one from the Crystallography Open Database"}, "values": {"anisotropy_constant_MJ_per_m3": 0.08, "anisotropy_energy_meV_per_magnetic_atom": 0.026, "easy_axis": "c", "direction_is_clear_of_the_known_error": false, "orbital_moments_μB": {"spins along c": {"Fe": 0.015}, "spins along [1 −1 0]": {"Fe": 0.017}}}, "ground_state": {"method": "r²SCAN+U", "program": "dft", "energy_above_hull_meV_per_atom": 0, "magnetic_order": "antiferromagnetic"}, "notes_on_the_results": {"notes": ["In the calculated order, spins are opposed in all of the Fe–Fe pairs at 3.15 Å and in all at 3.69 Å. The real crystal's pattern can be another.", "The easy axis comes out as c. Spins at right angles to it, along [1 −1 0], cost 0.0261 meV per magnetic atom more, so K = 0.080 MJ/m³. K is less than semilocal functionals usually miss by in an insulator, so which direction is easier isn't settled.", "In meV per magnetic atom, the energy along [1 −1 0] less that along c is made of +0.0015 from spin–orbit coupling in second variation and +0.0246 from the dipolar fields between the atoms (without a sample's shape). Half the change in each element's spin–orbit energy is Ba −0.0020, Sr −0.0054, Fe +0.0121, O −0.0030. That splits what two elements cause together equally between them, and would add up to the first part if second order were exact.", "Orbital moments are means over a site's atoms, projected on orthogonalised (Löwdin) atomic orbitals, in second variation, and positive where parallel to the atom's spin.", "The elements' parts nearly cancel, so second variation may be far off a self-consistent result.", "The dipolar part is summed over the spin density of the run without spin–orbit coupling. It leaves out each atom's field on itself, taking an atom to be all the points that lie nearest to it. With touching spheres as the atoms, it would be +0.0273 meV per magnetic atom, in place of +0.0246.", "In its projected form, r²SCAN sees the spin density only along the direction that is being tested, so a tilt of the spins away from that direction has no exchange field. Symmetry lets the spins cant when they lie along some of these directions. The projected form leaves out the energy of that canting, which can exceed the whole anisotropy, and reverse its sign. Second variation in the multicollinear form, which includes canting but can also give an ion a false anisotropy, above all one of spin ½, would make the whole energy along [1 −1 0] less that along c +0.045 meV per magnetic atom, in place of +0.026.", "The finest k-mesh has 384 points, with a smearing of 0.05 eV. The directions are compared by their free energies at that smearing. The PAW data and the cutoff, of 594 eV, are the defaults of the DFT code.", "The remaining notes are on the crystal's structure and ground state.", "Learned potentials relaxed some other structures of this formula and put them higher, and DFT didn't calculate them, so one may still be lower."]}, "run_times": {"this_property": ["r²SCAN single point (14 atoms, 48 k-points, spin-polarised): 9 s on 4 vCPUs (Intel Xeon).", "NumPy and SciPy, dipolar sum over the spin density: 9 s on 4 vCPUs (Intel Xeon).", "r²SCAN single point with force-theorem magnetic anisotropy, continued from the converged state, 2 runs (14 atoms, 48 k-points, 384-point k-mesh for the non-self-consistent bands, spin-polarised): 79 s to 1.7 min each on 4 vCPUs (Intel Xeon).", "Together these used 13 vCPU-minutes."]}}